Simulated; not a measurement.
{"formula": "CsErNb6Br18", "space_group": "P-31c", "property": "Bader charges", "method": {"name": "r²SCAN+rVV10, with Bader's analysis of the density", "program": "our DFT code", "known_error": "In our tests on ten compounds of lanthanides with 4f in the core, our DFT code's charge on the lanthanide was 0.03 to 0.08 e higher than VASP's, and no other element's differed by more."}, "notes": ["Sites are numbered by element in the order of the structure's list, and are given only where an element's atoms differ by 0.05 e or more.", "A Bader charge is not an oxidation state: in a salt it's usually smaller, and in an alloy it also counts how the atoms share the space.", "Our own script averages the atoms' charges, and gives any maximum of the density on a bond between two like atoms of a non-metal or metalloid to those atoms.", "The remaining notes are on the crystal's structure and ground state.", "Er is calculated as trivalent, with its 4f electrons held in the core, so their moment and levels are left out. Its PAW file is pslibrary's, regenerated with an added f projector that was set by agreement with VASP."], "caution": "The crystal's structure or ground state is in some doubt; see the notes after the results.", "structure": {"cell": {"a": 9.685, "c": 18.114}, "sites": [["Cs", "2c", "1/3", "2/3", 0.25], ["Er", "2d", "2/3", "1/3", 0.25], ["Nb", "12i", 0.0376, 0.1907, 0.566], ["Br", "12i", 0.0446, 0.2348, 0.338], ["Br", "12i", 0.0821, 0.4513, 0.6619], ["Br", "12i", 0.1447, 0.4236, 0.0009]], "relaxed_in": "r²SCAN+rVV10", "starting_structure": "a calculated one from the Materials Project"}, "values": {"mean_charges_e": {"Cs": 0.9, "Er": 2.04, "Nb": 1.23, "Br": -0.57}, "charges_of_unlike_sites_e": {"Br1": -0.53, "Br2": -0.68, "Br3": -0.52}, "mean_basin_volumes_Å3": {"Cs": 41.6, "Er": 15.5, "Nb": 14.7, "Br": 32.4}}, "ground_state": {"method": "r²SCAN+rVV10", "program": "our DFT code", "energy_above_hull_meV_per_atom": 0, "magnetic_order_without_4f_moments": "none"}, "notes_on_the_results": {"notes": ["The remaining notes are on the crystal's structure and ground state.", "At its size, the gap in r²SCAN+rVV10 is typically 20 to 40% too narrow, by our tests, and can be under half the real one."]}, "run_times": {"this_property": ["Our DFT code, r²SCAN+rVV10 single point with Bader charges (52 atoms, 32 k-points): 67 s on 16 vCPUs (AMD EPYC)."]}}